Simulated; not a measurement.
{"formula": "C10H10Cl2CoN2O2", "space_group": "C2/c", "property": "magnetic ground state among collinear orders", "method": {"name": "r²SCAN+rVV10", "program": "dft", "known_error": "On insulators without a U in our tests, it told rightly whether a magnet has a net moment or is an antiferromagnet in 124 of 135, missed measured ordered moments by 0.4 μB on average, and gave an order to 9 of 22 that really have none. Its competing phases and elements may have used any of our builds. Put on one zero, their energies agreed within 0.13 meV per atom in nine of ten, but about one magnetic run in fifty ended in another state."}, "notes": ["The moments are spins alone, and a site's is that within a sphere whose radius is about 0.4 of its atom's shortest bond.", "Without a U, the gap in r²SCAN+rVV10 of a compound with moments on an open d shell can be several times too narrow."], "caution": "Some of these results are doubtful; see the notes after them.", "values": {"magnetic_order": "ferromagnetic", "kind_of_order_is_decided_in_this_method": false, "net_moment_μB_per_formula_unit": 3.0, "magnetisation_T": 0.12, "site_moments_μB": {"Co": 2.4, "O": 0.05, "Cl": 0.05}, "list_of_orders": [{"order": "spins opposed in none of the Co–Co pairs at 6.54 Å and all at 6.67 Å", "energy_meV_per_magnetic_atom": -0.1}, {"order": "spins opposed in half of the Co–Co pairs at 6.54 Å and half at 6.67 Å", "energy_meV_per_magnetic_atom": -0.1}, {"order": "spins opposed in none of the Co–Co pairs at 6.54 Å and half at 6.67 Å", "energy_meV_per_magnetic_atom": -0.1}, {"order": "spins opposed in half of the Co–Co pairs at 6.54 Å and all at 6.67 Å", "energy_meV_per_magnetic_atom": -0.1}, {"order": "spins opposed in all of the Co–Co pairs at 6.54 Å and none at 6.67 Å", "energy_meV_per_magnetic_atom": 0.0}, {"order": "parallel spins", "energy_meV_per_magnetic_atom": 0}]}, "structure": {"cell": {"a": 12.905, "b": 11.083, "c": 8.557, "beta": 108.27}, "sites": [["N", "8f", 0.1726, 0.2165, 0.2425], ["H", "8f", 0.0823, 0.3738, 0.5053], ["H", "8f", 0.1002, -0.0122, 0.4382], ["H", "8f", 0.1559, 0.4002, 0.2727], ["H", "8f", 0.1829, 0.0316, 0.218], ["H", "8f", 0.204, 0.2311, 0.1487], ["Co", "4e", 0, 0.7307, 0.25], ["C", "8f", 0.0875, 0.1769, 0.4976], ["C", "8f", 0.1036, 0.2954, 0.4459], ["C", "8f", 0.1159, 0.0798, 0.4101], ["C", "8f", 0.1449, 0.3118, 0.3188], ["C", "8f", 0.159, 0.1022, 0.2867], ["O", "8f", 0.0494, 0.155, 0.6168], ["Cl", "8f", 0.1401, 0.3795, 0.9118]], "relaxed_in": "r²SCAN+rVV10", "starting_structure": "a measured one from the Crystallography Open Database"}, "ground_state": {"method": "r²SCAN+rVV10", "program": "dft", "energy_above_hull_meV_per_atom": 202}, "notes_on_the_results": {"notes": ["By their coarse meshes of k-points, the list's energies can be several meV off.", "The lowest orders that were compared lie within 1 meV per magnetic atom of each other, so in this method the crystal would order only below about 10 K, if at all, unless other pairs of spins couple more strongly.", "Its volume ends 6% smaller than in the measured structure from which it began. The calculation leaves out thermal and zero-point expansion.", "The magnetic order is undecided, since the lowest states are too close to rank with confidence. One of them has opposed spins and no net moment, and the values are for another.", "This is the lowest state found from ten collinear starts. The list's distances and energies, per Co, are from rougher runs with fewer k-points, on the structure relaxed from parallel spins. The differences below zero are too small for those runs to tell, and the lowest had no final run. In the rougher runs, an opposed order at 0.0 meV per Co has a gap in r²SCAN+rVV10 that is 0.08 eV wider than parallel spins'. The list leaves out further states, from 0.0 up."]}}